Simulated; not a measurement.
{"series": "Wet etching of Si(OH)₃–OSi(OH)F₂, with 3 further water molecules", "what_changes": "the etchant", "about": "These values are gathered from the members' own records, and the series may have further members that aren't given here. A pair of members is compared in the methods that have both. The methods disagree on it if two put it in opposite orders, each by more than any stated margin, and it's otherwise too close to tell if one is within that margin. Signs are counted likewise. A percentage is null where the mean size is within the margin. Agreement between methods doesn't show that they're right.", "quantities": [{"quantity": "the free-energy barrier at 25 °C, in kJ/mol, as the largest rise from the separate reactants, their complex or an intermediate", "methods_and_checks": ["Each cluster is a free molecule, whose name gives the bond that breaks after a dash, or as atoms 1 and 2 of its SMILES, and one step's rate isn't a film's etch rate. The functionals' values are def2-TZVPD single points by PySCF 2.15.1, in SMD water unless another continuum is named, on B3LYP-D4's structures, which a learned potential proposed, and with B3LYP-D4's vibrations. Any CCSD(T) is Psi4 1.11's DLPNO, with MP2's correction to the basis limit and ωB97M-V's solvation. The separate reactants are the cluster alone, and the etchant with its waters, each at 1 mol/L but for water, which is pure. Every method's barrier is along the path whose top is the lowest found by ωB97M-V, though it may start from a minimum beside that path, and every method's highest free energy is on that same path, which needn't be the lowest by the other methods. These calculations missed their check against measurements. ωB97M-V's barriers are 13 kJ/mol (17%) off on average for molecules in water, and order 49 of 53 clearly different pairs rightly, but its differences are about as far off as the measured ones are large. Against films' etch rates it's 27 kJ/mol (30%) off for Si, Ge and their compounds, and 44 (54%) too low for metals' oxides. It orders only 24 of 35 clear pairs of films rightly, and wrongly makes nitride faster than silica in dilute HF, and Ge slower than Si in H₂O₂.", {"for": ["OH⁻", "H₃O⁺ (hydrolysis)", "water, helped by H₃PO₄"], "about": "Water's own path also runs in such a bath, so a barrier above water's doesn't mean that this etchant slows the step."}, {"for": ["H₃O⁺ (hydrolysis)"], "about": "H₃O⁺ has to stay beside the bond, and one of its own few waters attacks, so its barrier is probably higher than in a bath. "}, {"for": ["HF with H₃O⁺"], "about": "The etchant's parts start together, and the cost of bringing them together from a dilute bath is left out."}], "members": [{"member": "water", "note": "Associative.", "ωB97M-V": 67.9, "PBE0-D3(BJ)": 72.2, "r²SCAN-D4": 64.7, "LC-ωPBE-D3(BJ)": 67.7, "ωB97M-V in C-PCM": 76.1}, {"member": "OH⁻", "note": "Associative.", "ωB97M-V": 69.7, "PBE0-D3(BJ)": 67.8, "r²SCAN-D4": 63.6, "LC-ωPBE-D3(BJ)": 64.6, "ωB97M-V in C-PCM": 73.5}, {"member": "H₃O⁺ (hydrolysis)", "note": "Associative.", "PBE0-D3(BJ)": 87.6, "r²SCAN-D4": 82.1, "LC-ωPBE-D3(BJ)": 87.7, "ωB97M-V in C-PCM": 86.8}, {"member": "HF", "note": "Associative.", "ωB97M-V": 37.0, "PBE0-D3(BJ)": 37.0, "r²SCAN-D4": 29.4, "LC-ωPBE-D3(BJ)": 39.7, "ωB97M-V in C-PCM": 45.8}, {"member": "F⁻", "note": "Associative.", "ωB97M-V": 37.2, "PBE0-D3(BJ)": 44.7, "r²SCAN-D4": 41.6, "LC-ωPBE-D3(BJ)": 43.8, "ωB97M-V in C-PCM": 38.4}, {"member": "HF₂⁻", "note": "Associative.", "ωB97M-V": 39.3, "PBE0-D3(BJ)": 44.9, "r²SCAN-D4": 41.2, "LC-ωPBE-D3(BJ)": 48.7, "ωB97M-V in C-PCM": 36.3}, {"member": "HF with H₃O⁺", "note": "Associative. Its zero leaves out the coming together of HF and H₃O⁺ from a dilute bath, whose free energy is +21 kJ/mol by ωB97M-V at 1 mol/L, from three waters round each.", "ωB97M-V": 58.8, "PBE0-D3(BJ)": 59.0, "r²SCAN-D4": 53.0, "LC-ωPBE-D3(BJ)": 62.3, "ωB97M-V in C-PCM": 70.0}, {"member": "water, helped by H₃PO₄", "note": "Associative.", "ωB97M-V": 73.7, "PBE0-D3(BJ)": 72.6, "r²SCAN-D4": 67.1, "LC-ωPBE-D3(BJ)": 71.2, "ωB97M-V in C-PCM": 79.1}]}, {"quantity": "the path's highest free energy above the separate reactants at 25 °C, in kJ/mol", "methods_and_checks": ["Each cluster is a free molecule, whose name gives the bond that breaks after a dash, or as atoms 1 and 2 of its SMILES, and one step's rate isn't a film's etch rate. The functionals' values are def2-TZVPD single points by PySCF 2.15.1, in SMD water unless another continuum is named, on B3LYP-D4's structures, which a learned potential proposed, and with B3LYP-D4's vibrations. Any CCSD(T) is Psi4 1.11's DLPNO, with MP2's correction to the basis limit and ωB97M-V's solvation. The separate reactants are the cluster alone, and the etchant with its waters, each at 1 mol/L but for water, which is pure. Every method's barrier is along the path whose top is the lowest found by ωB97M-V, though it may start from a minimum beside that path, and every method's highest free energy is on that same path, which needn't be the lowest by the other methods. These calculations missed their check against measurements. ωB97M-V's barriers are 13 kJ/mol (17%) off on average for molecules in water, and order 49 of 53 clearly different pairs rightly, but its differences are about as far off as the measured ones are large. Against films' etch rates it's 27 kJ/mol (30%) off for Si, Ge and their compounds, and 44 (54%) too low for metals' oxides. It orders only 24 of 35 clear pairs of films rightly, and wrongly makes nitride faster than silica in dilute HF, and Ge slower than Si in H₂O₂.", {"for": ["OH⁻", "H₃O⁺ (hydrolysis)", "water, helped by H₃PO₄"], "about": "Water's own path also runs in such a bath, so a barrier above water's doesn't mean that this etchant slows the step."}, {"for": ["H₃O⁺ (hydrolysis)"], "about": "H₃O⁺ has to stay beside the bond, and one of its own few waters attacks, so its barrier is probably higher than in a bath. "}, {"for": ["HF with H₃O⁺"], "about": "The etchant's parts start together, and the cost of bringing them together from a dilute bath is left out."}], "members": [{"member": "water", "ωB97M-V": 67.9, "PBE0-D3(BJ)": 64.7, "r²SCAN-D4": 55.7, "LC-ωPBE-D3(BJ)": 67.7, "ωB97M-V in C-PCM": 76.1}, {"member": "OH⁻", "ωB97M-V": 18.5, "PBE0-D3(BJ)": 14.2, "r²SCAN-D4": 6.0, "LC-ωPBE-D3(BJ)": 20.4, "ωB97M-V in C-PCM": 15.7}, {"member": "H₃O⁺ (hydrolysis)", "PBE0-D3(BJ)": 87.6, "r²SCAN-D4": 82.1, "LC-ωPBE-D3(BJ)": 87.7, "ωB97M-V in C-PCM": 86.8}, {"member": "HF", "ωB97M-V": 37.0, "PBE0-D3(BJ)": 37.0, "r²SCAN-D4": 28.3, "LC-ωPBE-D3(BJ)": 39.7, "ωB97M-V in C-PCM": 45.8}, {"member": "F⁻", "ωB97M-V": 29.3, "PBE0-D3(BJ)": 29.9, "r²SCAN-D4": 21.3, "LC-ωPBE-D3(BJ)": 39.6, "ωB97M-V in C-PCM": 20.7}, {"member": "HF₂⁻", "ωB97M-V": 39.3, "PBE0-D3(BJ)": 36.8, "r²SCAN-D4": 25.4, "LC-ωPBE-D3(BJ)": 48.7, "ωB97M-V in C-PCM": 34.7}, {"member": "HF with H₃O⁺", "ωB97M-V": 58.8, "PBE0-D3(BJ)": 59.0, "r²SCAN-D4": 53.0, "LC-ωPBE-D3(BJ)": 62.3, "ωB97M-V in C-PCM": 70.0}, {"member": "water, helped by H₃PO₄", "ωB97M-V": 72.1, "PBE0-D3(BJ)": 59.4, "r²SCAN-D4": 53.8, "LC-ωPBE-D3(BJ)": 67.4, "ωB97M-V in C-PCM": 74.8}]}, {"quantity": "the free energy of the whole reaction with the neutral reagent, between separate molecules with no explicit water at 25 °C, in kJ/mol", "methods_and_checks": ["Each cluster is a free molecule, whose name gives the bond that breaks after a dash, or as atoms 1 and 2 of its SMILES, and one step's rate isn't a film's etch rate. The functionals' values are def2-TZVPD single points by PySCF 2.15.1, in SMD water unless another continuum is named, on B3LYP-D4's structures, which a learned potential proposed, and with B3LYP-D4's vibrations. Any CCSD(T) is Psi4 1.11's DLPNO, with MP2's correction to the basis limit and ωB97M-V's solvation. The separate reactants are the cluster alone, and the etchant with its waters, each at 1 mol/L but for water, which is pure.", "Against eight measured equilibria, ωB97M-V's net reactions are 28 kJ/mol (109%) too favourable for the four in which HF replaces a borate's OH, and 6 (47%) off on average for the rest.", {"for": ["HF"], "about": "Against the NBS tables (Wagman et al., J. Phys. Chem. Ref. Data 11, Suppl. 2, 1982), ωB97M-V in SMD hydrates a lone HF 14 kJ/mol (43%) too weakly, and a water 4 kJ/mol (16%) too strongly, which by itself makes the side with HF too high."}], "members": [{"member": "water", "ωB97M-V": -2.6, "PBE0-D3(BJ)": -2.1, "r²SCAN-D4": -2.9, "LC-ωPBE-D3(BJ)": -0.9, "CCSD(T)": -0.2, "ωB97M-V in C-PCM": -1.6}, {"member": "HF", "ωB97M-V": -36.7, "PBE0-D3(BJ)": -35.0, "r²SCAN-D4": -39.1, "LC-ωPBE-D3(BJ)": -33.9, "CCSD(T)": -35.3, "ωB97M-V in C-PCM": -33.4}], "agreement": {"margin": 4.0, "all methods": {"on_each_member's_sign": {"agree": 1, "disagree": 0, "too_close_to_tell": 1}, "on_each_pair's_order": {"agree": 1, "disagree": 0}}, "PBE0-D3(BJ) against ωB97M-V": {"on_each_member's_sign": {"agree": 1, "disagree": 0, "too_close_to_tell": 1}, "on_each_pair's_order": {"agree": 1, "disagree": 0}, "mean_difference": 1.1, "mean_absolute_difference_as_percent_of_the_mean_size": 5.6, "mean_absolute_difference_in_changes_between_members_as_percent_of_their_mean_size": 3.5}, "r²SCAN-D4 against ωB97M-V": {"on_each_member's_sign": {"agree": 1, "disagree": 0, "too_close_to_tell": 1}, "on_each_pair's_order": {"agree": 1, "disagree": 0}, "mean_difference": -1.35, "mean_absolute_difference_as_percent_of_the_mean_size": 6.9, "mean_absolute_difference_in_changes_between_members_as_percent_of_their_mean_size": 6.2}, "LC-ωPBE-D3(BJ) against ωB97M-V": {"on_each_member's_sign": {"agree": 1, "disagree": 0, "too_close_to_tell": 1}, "on_each_pair's_order": {"agree": 1, "disagree": 0}, "mean_difference": 2.25, "mean_absolute_difference_as_percent_of_the_mean_size": 11.5, "mean_absolute_difference_in_changes_between_members_as_percent_of_their_mean_size": 3.2}, "CCSD(T) against ωB97M-V": {"on_each_member's_sign": {"agree": 1, "disagree": 0, "too_close_to_tell": 1}, "on_each_pair's_order": {"agree": 1, "disagree": 0}, "mean_difference": 1.9, "mean_absolute_difference_as_percent_of_the_mean_size": 9.7, "mean_absolute_difference_in_changes_between_members_as_percent_of_their_mean_size": 2.9}, "ωB97M-V in C-PCM against ωB97M-V": {"on_each_member's_sign": {"agree": 1, "disagree": 0, "too_close_to_tell": 1}, "on_each_pair's_order": {"agree": 1, "disagree": 0}, "mean_difference": 2.15, "mean_absolute_difference_as_percent_of_the_mean_size": 10.9, "mean_absolute_difference_in_changes_between_members_as_percent_of_their_mean_size": 6.7}}}]}